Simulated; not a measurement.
{"formula": "CsZnPO4", "space_group": "Pna2_1", "property": "phonon spectrum", "method": {"name": "harmonic phonons by finite displacements in r²SCAN", "program": "Our DFT code for the forces and phonopy 4.13 for the interpolation, with our own scripts for the force constants and sums", "known_error": "In our tests of r²SCAN, 11 of 136 crystals with a measured structure had an imaginary mode, and in 7 crystals whose lowest mode was at 20i to 73i cm⁻¹, VASP's lay within 9 cm⁻¹ of it."}, "notes": ["The force constants are from frozen waves at 8 distinct wavevectors, on a superlattice that is at least 10 Å across.", "The LO–TO splitting is from Born charges and ε∞ found by perturbation theory in our DFT code with r²SCAN.", "The optical frequencies at Γ are without the shift of the longitudinal modes.", "The zone's boundary is listed only where a wave doubles the cell.", "The dispersion's lines are in the reciprocal axes of the conventional cell, and run from Γ up to the wave that doubles the primitive cell. A point with * is interpolated, which is least sure for the lowest branches, and can make a real mode imaginary. At ζ = 0 the longitudinal modes have their shift for that direction.", "A negative frequency is an imaginary one.", "Wavevectors q are in the reciprocal axes of the conventional cell.", "The remaining notes are on the crystal's structure and ground state.", "The gap in r²SCAN is typically 20 to 30% too narrow, by our tests."], "caution": "Some of these results are doubtful; see the notes after them.", "values": {"has_imaginary_modes": true, "most_imaginary_frequency_cm-1": -30, "most_imaginary_at": "Γ", "highest_frequency_cm-1": 1165, "optical_frequencies_at_gamma_cm-1": [-30, 37, 47, 47, 51, 55, 58, 58, 60, 62, 67, 68, 70, 77, 80, 81, 85, 92, 103, 103, 115, 116, 125, 125, 128, 134, 138, 153, 155, 203, 206, 222, 224, 243, 245, 248, 255, 274, 276, 277, 279, 279, 290, 293, 310, 404, 405, 406, 410, 438, 441, 443, 450, 566, 566, 567, 568, 573, 574, 575, 579, 598, 598, 604, 618, 983, 984, 984, 984, 1001, 1001, 1006, 1011, 1035, 1036, 1054, 1066, 1073, 1128, 1134, 1138], "highest_longitudinal_frequency_at_gamma_cm-1": 1165, "frequencies_at_zone_boundary_cm-1": {"q = (0, 1/2, 0)": [-11, -11, 37, 37, 41, 41, 52, 52, 56, 56, 64, 64, 68, 68, 71, 71, 86, 86, 89, 89, 93, 93, 103, 103, 112, 112, 129, 129, 137, 137, 146, 146, 212, 212, 225, 225, 248, 248, 254, 254, 275, 275, 278, 278, 291, 291, 307, 307, 404, 404, 410, 410, 439, 439, 447, 447, 566, 566, 568, 568, 575, 575, 580, 580, 599, 599, 611, 611, 984, 984, 986, 986, 1004, 1004, 1008, 1008, 1043, 1043, 1072, 1072, 1116, 1116, 1139, 1139], "q = (1/2, 0, 0)": [5, 5, 32, 32, 40, 40, 44, 44, 57, 57, 60, 60, 70, 70, 72, 72, 76, 76, 82, 82, 96, 96, 108, 108, 120, 120, 130, 130, 133, 133, 149, 149, 216, 216, 222, 222, 244, 244, 258, 258, 275, 275, 280, 280, 286, 286, 310, 310, 405, 405, 408, 408, 440, 440, 447, 447, 566, 566, 567, 567, 574, 574, 577, 577, 601, 601, 614, 614, 984, 984, 984, 984, 1001, 1001, 1009, 1009, 1036, 1036, 1062, 1062, 1117, 1117, 1154, 1154], "q = (1/2, 1/2, 0)": [12, 12, 32, 32, 48, 48, 50, 50, 58, 58, 59, 59, 68, 68, 69, 69, 83, 83, 86, 86, 99, 99, 109, 109, 116, 116, 126, 126, 130, 130, 137, 137, 218, 218, 224, 224, 245, 245, 255, 255, 277, 277, 277, 277, 290, 290, 309, 309, 406, 406, 408, 408, 442, 442, 447, 447, 566, 566, 567, 567, 576, 576, 576, 576, 605, 605, 608, 608, 984, 984, 985, 985, 1004, 1004, 1006, 1006, 1043, 1043, 1059, 1059, 1113, 1113, 1153, 1153], "q = (0, 1/2, 1/2)": [35, 35, 44, 44, 47, 47, 55, 55, 60, 60, 66, 66, 69, 69, 80, 80, 85, 85, 94, 94, 104, 104, 115, 115, 123, 123, 140, 140, 147, 147, 156, 156, 208, 208, 216, 216, 243, 243, 255, 255, 268, 268, 273, 273, 296, 296, 304, 304, 406, 406, 410, 410, 444, 444, 446, 446, 563, 563, 570, 570, 572, 572, 577, 577, 603, 603, 607, 607, 977, 977, 981, 981, 1022, 1022, 1030, 1030, 1052, 1052, 1059, 1059, 1103, 1103, 1133, 1133], "q = (1/2, 1/2, 1/2)": [37, 37, 44, 44, 50, 50, 51, 51, 58, 58, 60, 60, 74, 74, 77, 77, 84, 84, 95, 95, 108, 108, 112, 112, 126, 126, 136, 136, 150, 150, 150, 150, 211, 211, 218, 218, 242, 242, 255, 255, 269, 269, 273, 273, 297, 297, 303, 303, 408, 408, 410, 410, 444, 444, 446, 446, 565, 565, 569, 569, 574, 574, 575, 575, 603, 603, 606, 606, 978, 978, 980, 980, 1022, 1022, 1030, 1030, 1049, 1049, 1054, 1054, 1120, 1120, 1124, 1124], "q = (1/2, 0, 1/2)": [40, 40, 40, 40, 50, 50, 50, 50, 62, 62, 62, 62, 78, 78, 78, 78, 97, 97, 97, 97, 112, 112, 112, 112, 130, 130, 130, 130, 143, 143, 143, 143, 212, 212, 212, 212, 244, 244, 244, 244, 277, 277, 277, 277, 300, 300, 300, 300, 410, 410, 410, 410, 445, 445, 445, 445, 566, 566, 566, 566, 575, 575, 575, 575, 605, 605, 605, 605, 979, 979, 979, 979, 1030, 1030, 1030, 1030, 1049, 1049, 1049, 1049, 1121, 1121, 1121, 1121], "q = (0, 0, 1/2)": [43, 43, 46, 46, 48, 48, 54, 54, 63, 63, 65, 65, 75, 75, 76, 76, 91, 91, 98, 98, 108, 108, 112, 112, 130, 130, 132, 132, 146, 146, 150, 150, 207, 207, 216, 216, 240, 240, 245, 245, 276, 276, 278, 278, 299, 299, 301, 301, 406, 406, 411, 411, 444, 444, 446, 446, 564, 564, 568, 568, 574, 574, 577, 577, 604, 604, 606, 606, 978, 978, 980, 980, 1024, 1024, 1037, 1037, 1046, 1046, 1059, 1059, 1104, 1104, 1130, 1130]}, "dispersion_cm-1": {"(ζ, 0, 0)": {"ζ = 0": [-30, 0, 0, 0, 37, 47, 47, 51, 55, 58, 60, 62, 64, 67, 68, 70, 77, 80, 81, 91, 92, 103, 104, 115, 116, 125, 125, 128, 134, 138, 153, 163, 206, 214, 222, 224, 243, 248, 255, 258, 276, 277, 279, 279, 286, 290, 293, 320, 404, 405, 408, 410, 438, 441, 443, 450, 565, 566, 567, 568, 573, 574, 575, 582, 598, 604, 611, 618, 983, 984, 984, 985, 1001, 1001, 1006, 1011, 1035, 1036, 1066, 1073, 1098, 1128, 1138, 1165], "ζ = 1/4*": [-27, 15, 20, 29, 34, 44, 46, 52, 53, 57, 62, 63, 64, 67, 69, 71, 77, 78, 84, 86, 95, 103, 104, 113, 117, 121, 127, 128, 133, 138, 148, 158, 210, 215, 223, 224, 243, 247, 256, 258, 275, 276, 279, 281, 286, 287, 300, 317, 405, 405, 408, 409, 439, 441, 444, 449, 566, 566, 567, 568, 573, 575, 575, 580, 598, 603, 612, 617, 983, 984, 984, 985, 1001, 1001, 1007, 1011, 1035, 1036, 1063, 1067, 1106, 1125, 1144, 1162], "ζ = 1/2": [5, 5, 32, 32, 40, 40, 44, 44, 57, 57, 60, 60, 70, 70, 72, 72, 76, 76, 82, 82, 96, 96, 108, 108, 120, 120, 130, 130, 133, 133, 149, 149, 216, 216, 222, 222, 244, 244, 258, 258, 275, 275, 280, 280, 286, 286, 310, 310, 405, 405, 408, 408, 440, 440, 447, 447, 566, 566, 567, 567, 574, 574, 577, 577, 601, 601, 614, 614, 984, 984, 984, 984, 1001, 1001, 1009, 1009, 1036, 1036, 1062, 1062, 1117, 1117, 1154, 1154]}, "(0, ζ, 0)": {"ζ = 0": [-30, 0, 0, 0, 37, 47, 48, 51, 55, 58, 58, 60, 64, 67, 68, 70, 80, 81, 83, 85, 97, 103, 103, 116, 119, 125, 125, 128, 134, 138, 153, 155, 203, 212, 222, 224, 245, 248, 255, 260, 274, 276, 277, 279, 281, 293, 309, 310, 404, 405, 406, 413, 438, 441, 443, 450, 565, 566, 567, 569, 574, 575, 579, 582, 598, 600, 604, 618, 984, 984, 984, 987, 1001, 1004, 1006, 1011, 1036, 1054, 1066, 1073, 1109, 1128, 1134, 1138], "ζ = 1/4*": [-27, 17, 21, 30, 41, 45, 49, 51, 53, 56, 61, 62, 66, 68, 69, 70, 83, 84, 84, 85, 92, 102, 102, 110, 121, 125, 127, 128, 133, 133, 145, 155, 207, 213, 223, 226, 246, 248, 253, 258, 275, 275, 277, 278, 285, 293, 308, 309, 404, 405, 408, 412, 438, 440, 445, 449, 566, 566, 567, 569, 574, 575, 580, 581, 598, 599, 606, 616, 984, 984, 985, 986, 1002, 1005, 1006, 1010, 1038, 1050, 1069, 1073, 1111, 1123, 1137, 1138], "ζ = 1/2": [-11, -11, 37, 37, 41, 41, 52, 52, 56, 56, 64, 64, 68, 68, 71, 71, 86, 86, 89, 89, 93, 93, 103, 103, 112, 112, 129, 129, 137, 137, 146, 146, 212, 212, 225, 225, 248, 248, 254, 254, 275, 275, 278, 278, 291, 291, 307, 307, 404, 404, 410, 410, 439, 439, 447, 447, 566, 566, 568, 568, 575, 575, 580, 580, 599, 599, 611, 611, 984, 984, 986, 986, 1004, 1004, 1008, 1008, 1043, 1043, 1072, 1072, 1116, 1116, 1139, 1139]}, "(0, 0, ζ)": {"ζ = 0": [-30, 0, 0, 0, 38, 47, 47, 51, 55, 58, 58, 60, 62, 67, 68, 70, 77, 81, 84, 85, 92, 103, 103, 115, 117, 125, 125, 134, 138, 151, 153, 155, 203, 206, 223, 224, 243, 245, 251, 255, 274, 276, 277, 279, 290, 293, 310, 311, 405, 405, 406, 410, 441, 443, 444, 450, 566, 567, 568, 571, 573, 574, 579, 580, 598, 598, 607, 618, 983, 984, 984, 985, 1001, 1006, 1011, 1032, 1035, 1054, 1066, 1073, 1086, 1128, 1134, 1138], "ζ = 1/4*": [25, 31, 32, 43, 45, 52, 53, 54, 58, 59, 62, 64, 66, 72, 73, 76, 80, 86, 93, 95, 99, 103, 117, 118, 122, 122, 132, 134, 138, 145, 149, 151, 197, 208, 218, 221, 243, 243, 246, 249, 276, 277, 277, 279, 295, 298, 305, 306, 405, 406, 408, 411, 443, 443, 444, 449, 564, 565, 566, 570, 573, 575, 579, 579, 599, 602, 608, 613, 979, 981, 982, 982, 1015, 1017, 1024, 1035, 1037, 1054, 1059, 1068, 1092, 1122, 1128, 1135], "ζ = 1/2": [43, 43, 46, 46, 48, 48, 54, 54, 63, 63, 65, 65, 75, 75, 76, 76, 91, 91, 98, 98, 108, 108, 112, 112, 130, 130, 132, 132, 146, 146, 150, 150, 207, 207, 216, 216, 240, 240, 245, 245, 276, 276, 278, 278, 299, 299, 301, 301, 406, 406, 411, 411, 444, 444, 446, 446, 564, 564, 568, 568, 574, 574, 577, 577, 604, 604, 606, 606, 978, 978, 980, 980, 1024, 1024, 1037, 1037, 1046, 1046, 1059, 1059, 1104, 1104, 1130, 1130]}}, "density_of_states": {"bin_width_cm-1": 100, "percent_of_modes": [24, 14, 17, 2, 10, 10, 4, 0, 0, 5, 10, 5], "percent_imaginary": 0.3}, "mean_frequency_cm-1": null, "zero_point_energy_meV_per_atom": null, "vibrational_entropy_J_per_K_mol_atoms": null, "isochoric_heat_capacity_J_per_K_mol_atoms": null}, "structure": {"cell": {"a": 9.387, "b": 9.269, "c": 5.406}, "sites": [["Cs", "4a", 0.0033, 0.2061, 0], ["Zn", "4a", 0.174, 0.5852, 0.0056], ["P", "4a", 0.1923, 0.4134, 0.5068], ["O", "4a", 0.0306, 0.3928, 0.5098], ["O", "4a", 0.2361, 0.7757, 0.105], ["O", "4a", 0.2362, 0.5411, 0.6743], ["O", "4a", 0.2449, 0.4447, 0.2411]], "relaxed_in": "r²SCAN", "starting_structure": "a calculated one from the Materials Project"}, "ground_state": {"method": "r²SCAN", "program": "our DFT code", "energy_above_hull_meV_per_atom": 0, "magnetic_order": "none"}, "notes_on_the_results": {"notes": ["There are imaginary modes at 2 of the 8 wavevectors that were calculated. The lowest calculated mode is 30i cm⁻¹ at Γ. It has 58% of its kinetic energy on O and 31% on Cs. O moves furthest. So the crystal would distort at 0 K, unless zero-point motion prevents it. Heat can make such a structure stable, which harmonic phonons can't show.", "The sums over the modes don't count as values, since they need every mode to be real. With every imaginary mode, which is 0.3% of all, taken as a real one of the same size, the sums over the zone give a mean frequency of 405 cm⁻¹, a zero-point energy of 75.2 meV per atom, and at 298 K an entropy of 25.2 and a heat capacity of 17.9 J/(K·mol of atoms). The lowest gap in the spectrum runs from 163 to 197 cm⁻¹."]}, "run_times": {"this_property": ["Our DFT code, r²SCAN single point (28 atoms, 32 k-points): 37 s on 4 vCPUs (Intel Xeon).", "Our DFT code, r²SCAN single point, 189 runs: from 6 s (28 atoms, 32 k-points) to 99 s (56 atoms, 16 k-points) on 16 vCPUs, summing to 77 min.", "Our DFT code, r²SCAN DFPT permittivity and Born charges with their ground state (28 atoms, 24 k-points, further k-points of its own for the field's response): 38 s on 16 vCPUs (Intel Xeon).", "phonopy, phonon spectrum and thermal properties from given force constants (28 atoms): 4 s on 4 vCPUs (AMD EPYC).", "phonopy, phonon density of states from given force constants (28 atoms): 2 s on 4 vCPUs (AMD EPYC).", "phonopy, phonon dispersion from given force constants (28 atoms): 2 s on 4 vCPUs (AMD EPYC).", "Together these used 21 vCPU-hours."]}}